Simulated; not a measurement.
{"formula": "YRhAgIn", "space_group": "F-43m", "property": "Bader charges", "method": {"name": "r²SCAN, with Bader's analysis of the density", "program": "our DFT code", "known_error": "In our tests on over 100 crystals, our DFT code's and VASP's mean charges of an element differed by 0.01 e in the median, and by about 0.3 e at most, in perchlorates, where our DFT code's match a calculation with all the electrons."}, "notes": ["A Bader charge is not an oxidation state: in a salt it's usually smaller, and in an alloy it also counts how the atoms share the space.", "Our own script averages the atoms' charges, and gives any maximum of the density on a bond between two like atoms of a non-metal or metalloid to those atoms.", "Electrons between the atoms, as in an electride, count as an atom's unless the density has a maximum there."], "structure": {"cell": {"a": 6.787}, "sites": [["Y", "4a", 0, 0, 0], ["Rh", "4c", 0.25, 0.25, 0.25], ["Ag", "4d", 0.75, 0.75, 0.75], ["In", "4b", 0.5, 0.5, 0.5]], "relaxed_in": "r²SCAN", "starting_structure": "a calculated one from the Alexandria database"}, "values": {"mean_charges_e": {"Y": 1.68, "Rh": -1.23, "Ag": -0.61, "In": 0.16}, "mean_basin_volumes_Å3": {"Y": 14.4, "Rh": 23.4, "Ag": 20.6, "In": 19.8}}, "ground_state": {"method": "r²SCAN", "program": "our DFT code", "energy_above_hull_meV_per_atom": 111, "magnetic_order": "none"}, "run_times": {"this_property": ["Our DFT code, r²SCAN single point with Bader charges (4 atoms, 14×14×14 k-mesh): 8 s on 4 vCPUs (AMD EPYC)."]}}